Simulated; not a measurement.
{"material": "amorphous Sc₀.₉Al₀.₁O₁.₅ on GaN", "family": "amorphous insulators on GaN and silicon carbide", "design": {"channel": "GaN", "host": "Sc", "guest": "Al", "share": 0.1, "nitrogen": 0}, "what": "one cell of amorphous Sc₀.₉Al₀.₁O₁.₅", "formula": "Al4Sc38O63", "method": "Quenched from the melt with the learned potential PET-MAD, which also gave the vibrations, and relaxed with its cell in r²SCAN (our DFT code). The gap with vibrations is from one snapshot, so its difference from the gap at rest is noisy. A gap is at Γ. It passes over one filled level for every 20 anions, and up to as many empty ones that are spread over fewer than ten atoms. Our DFT code is version 0.2.0, and VASP is version 6.6.1, in our patched build r10. PET-MAD gives forces in two ways, as the gradient of its energy and by a quicker direct prediction, which needn't agree with it. This cell was quenched with the gradient, and the glasses in the method's own check against measurements with the direct forces. The optical permittivity is from r²SCAN in VASP.", "check_against_measurements": {"summary": "Barriers for holes were compared with 18 photoemission values from three groups, mostly of simple oxides on GaN. A change of insulator within one group's values was 0.63 eV off, against 1.03 eV for predicting no change, but among the metal oxides alone it was hardly better than predicting no change. Barriers for electrons failed the same check (1.6 eV off, no better than no change), and oxynitrides, the interface's own dipole and the other properties are unchecked.", "properties": {"barrier for holes": {"bar": "missed, with an error in a change of 0.63 eV, where 0.5 was allowed and predicting no change gives 1.03", "least_change_taken_as_resolved": "0.65 eV"}}, "failed": {"barrier for electrons": "an error in a change of 1.63 eV, against a bar of 0.50 and 1.60 for predicting no change"}}, "known_limit": "Against 12 measured cases on GaN and SiC, ten of this method's conduction edges were within about 0.8 eV, as often high as low. MgO's was about 3 eV too low, and that of an oxide of Al and Ti 1.5 eV too high. So a change in the barrier for electrons between insulators was no better than predicting none.", "caveats": ["By our own rule, a cell is partly crystallised if its cations' strongest Bragg peak is over half a perfect crystal's. Glassy ones have 0.15 to 0.4 of it, and some lie between.", "The hybrid's gaps of these glasses can miss those of real films by about 2 eV either way. Silica's is 9.9 eV against a measured 8.9 (Afanas'ev and Stesmans, 2000), and MgO's barriers on GaN are 2.3 eV for holes and 0.1 for electrons, against a measured 1.2 and 2.8 (Supardan and colleagues, 2019)."], "quench_ps": 13.8, "partly_crystallised": false, "density_g_cm3": 3.485, "optical_permittivity_zz": 3.941, "gap_ev": {"r2scan": 4.368, "hse06": 5.506, "dielectric_dependent_pbe0": 6.289, "dielectric_dependent_pbe0_with_vibrations": 6.127}, "cations": {"Al": {"anions_around": 4.5, "median_bond_angstrom": 1.802}, "Sc": {"anions_around": 5.711, "median_bond_angstrom": 2.098}}, "largest_force_left_ev_angstrom": 0.017, "structure_from_learned_potential": {"lattice_angstrom": [[11.044, 0.0, 0.0], [0.0, 11.044, 0.0], [0.0, 0.0, 11.044]], "sites_fractional": [["Sc", 0.6098, 0.764, 0.2878], ["O", 0.0212, 0.3449, 0.5353], ["Sc", 0.052, 0.5459, 0.8882], ["Sc", 0.5255, 0.4669, 0.6546], ["Al", 0.9668, 0.0519, 0.9258], ["Sc", 0.9492, 0.208, 0.2145], ["O", 0.0077, 0.1871, 0.8402], ["Sc", 0.3873, 0.1647, 0.0689], ["Sc", 0.1457, 0.0238, 0.1225], ["O", 0.9823, 0.6273, 0.2893], ["Sc", 0.1944, 0.4074, 0.1037], ["O", 0.3618, 0.5077, 0.0532], ["O", 0.7126, 0.787, 0.1386], ["O", 0.6146, 0.0779, 0.785], ["O", 0.5544, 0.5737, 0.2502], ["O", 0.695, 0.9109, 0.3403], ["O", 0.5388, 0.5628, 0.5053], ["Sc", 0.5032, 0.2197, 0.4653], ["O", 0.3431, 0.7055, 0.5908], ["O", 0.0891, 0.4971, 0.7092], ["Sc", 0.8941, 0.4924, 0.1505], ["Sc", 0.1837, 0.214, 0.8818], ["O", 0.7371, 0.6726, 0.4136], ["Al", 0.949, 0.7908, 0.7569], ["Sc", 0.8132, 0.9453, 0.1909], ["O", 0.4695, 0.8309, 0.1747], ["Sc", 0.0735, 0.9585, 0.3972], ["O", 0.6906, 0.0285, 0.0958], ["O", 0.2048, 0.5256, 0.4766], ["O", 0.8282, 0.0611, 0.6341], ["O", 0.3634, 0.2041, 0.8795], ["O", 0.782, 0.5803, 0.0319], ["Sc", 0.2456, 0.0952, 0.5655], ["O", 0.3428, 0.8929, 0.7724], ["Sc", 0.8635, 0.2904, 0.8957], ["O", 0.8964, 0.464, 0.8447], ["Sc", 0.7853, 0.009, 0.4549], ["Sc", 0.3312, 0.8789, 0.2896], ["Sc", 0.4897, 0.4085, 0.178], ["O", 0.4597, 0.797, 0.4077], ["O", 0.0668, 0.5479, 0.0765], ["O", 0.5546, 0.3457, 0.3444], ["Sc", 0.7068, 0.5098, 0.8747], ["Sc", 0.2276, 0.2228, 0.297], ["O", 0.0988, 0.7819, 0.7072], ["Sc", 0.0277, 0.4728, 0.3983], ["O", 0.648, 0.1238, 0.4915], ["O", 0.9377, 0.8114, 0.1042], ["Sc", 0.6944, 0.189, 0.6593], ["O", 0.181, 0.3991, 0.9178], ["O", 0.9291, 0.8539, 0.4149], ["O", 0.8186, 0.7977, 0.6673], ["O", 0.8988, 0.3245, 0.077], ["Sc", 0.4149, 0.875, 0.5656], ["Sc", 0.9845, 0.1812, 0.648], ["O", 0.1819, 0.2151, 0.6895], ["O", 0.3445, 0.4437, 0.6838], ["O", 0.5607, 0.8039, 0.6654], ["Sc", 0.203, 0.3732, 0.5945], ["Sc", 0.373, 0.6262, 0.424], ["Sc", 0.3703, 0.6928, 0.0903], ["O", 0.8404, 0.2947, 0.6869], ["O", 0.809, 0.1081, 0.9028], ["O", 0.5175, 0.5466, 0.8221], ["Sc", 0.3415, 0.4803, 0.8656], ["Sc", 0.1924, 0.8458, 0.8645], ["O", 0.4188, 0.06, 0.6084], ["O", 0.9434, 0.5925, 0.5237], ["O", 0.2157, 0.7792, 0.033], ["O", 0.3207, 0.061, 0.2117], ["O", 0.536, 0.2629, 0.0829], ["Sc", 0.9094, 0.4625, 0.6547], ["O", 0.4839, 0.0325, 0.9803], ["Sc", 0.7608, 0.9516, 0.781], ["Al", 0.8234, 0.7403, 0.0109], ["O", 0.9433, 0.9328, 0.8258], ["Sc", 0.6415, 0.1517, 0.9744], ["O", 0.193, 0.2116, 0.0722], ["Sc", 0.0865, 0.726, 0.1633], ["O", 0.946, 0.697, 0.8859], ["O", 0.2646, 0.6426, 0.8268], ["O", 0.9647, 0.0648, 0.0888], ["Sc", 0.1864, 0.6376, 0.6445], ["O", 0.2975, 0.2404, 0.4654], ["O", 0.2884, 0.6863, 0.265], ["Sc", 0.5858, 0.8802, 0.0344], ["O", 0.5554, 0.3004, 0.6135], ["O", 0.8334, 0.4367, 0.3141], ["O", 0.146, 0.0145, 0.932], ["O", 0.3337, 0.3341, 0.2087], ["Sc", 0.6892, 0.6951, 0.5958], ["O", 0.0915, 0.1093, 0.2857], ["O", 0.4756, 0.7539, 0.9543], ["Al", 0.898, 0.6981, 0.4094], ["O", 0.2604, 0.9386, 0.4578], ["O", 0.7201, 0.5365, 0.6833], ["Sc", 0.4357, 0.0569, 0.7993], ["O", 0.1456, 0.8824, 0.2437], ["O", 0.6863, 0.3341, 0.8937], ["O", 0.8588, 0.0892, 0.3145], ["Sc", 0.4421, 0.7258, 0.7872], ["O", 0.7255, 0.828, 0.911], ["O", 0.087, 0.3557, 0.2609], ["Sc", 0.6627, 0.4925, 0.3722], ["O", 0.0662, 0.0643, 0.5403]]}, "structure_after_r2scan": {"lattice_angstrom": [[10.971, 0.093, -0.084], [0.093, 11.007, -0.027], [-0.084, -0.027, 11.147]], "sites_fractional": [["Sc", 0.6098, 0.7656, 0.2876], ["O", 0.0203, 0.3445, 0.5357], ["Sc", 0.0497, 0.545, 0.8884], ["Sc", 0.5247, 0.4712, 0.6528], ["Al", 0.969, 0.0513, 0.9261], ["Sc", 0.9476, 0.209, 0.2149], ["O", 0.0072, 0.1853, 0.839], ["Sc", 0.3887, 0.1664, 0.071], ["Sc", 0.1477, 0.0267, 0.1212], ["O", 0.9823, 0.6265, 0.29], ["Sc", 0.1952, 0.4072, 0.1021], ["O", 0.3629, 0.506, 0.0543], ["O", 0.7135, 0.7868, 0.1396], ["O", 0.6125, 0.0788, 0.785], ["O", 0.5573, 0.5741, 0.2458], ["O", 0.6952, 0.9128, 0.339], ["O", 0.537, 0.5609, 0.501], ["Sc", 0.503, 0.2252, 0.4609], ["O", 0.3411, 0.7062, 0.589], ["O", 0.0874, 0.4958, 0.7105], ["Sc", 0.8962, 0.4936, 0.1507], ["Sc", 0.1832, 0.2161, 0.8818], ["O", 0.7357, 0.673, 0.4119], ["Al", 0.9487, 0.7889, 0.7578], ["Sc", 0.8148, 0.9434, 0.1911], ["O", 0.4679, 0.8333, 0.1764], ["Sc", 0.0674, 0.9648, 0.3912], ["O", 0.6924, 0.0296, 0.0953], ["O", 0.2035, 0.5237, 0.4783], ["O", 0.8267, 0.0596, 0.6359], ["O", 0.3641, 0.2086, 0.8818], ["O", 0.783, 0.5806, 0.0297], ["Sc", 0.2444, 0.096, 0.5623], ["O", 0.3422, 0.8912, 0.7774], ["Sc", 0.8637, 0.2898, 0.8977], ["O", 0.896, 0.461, 0.843], ["Sc", 0.7864, 0.0078, 0.4553], ["Sc", 0.3304, 0.8815, 0.2911], ["Sc", 0.4921, 0.409, 0.1763], ["O", 0.4602, 0.797, 0.4092], ["O", 0.0663, 0.5482, 0.0761], ["O", 0.5575, 0.3469, 0.3426], ["Sc", 0.7076, 0.5106, 0.8732], ["Sc", 0.2297, 0.2262, 0.2964], ["O", 0.099, 0.7751, 0.7122], ["Sc", 0.0275, 0.4711, 0.3994], ["O", 0.6458, 0.1234, 0.4908], ["O", 0.9379, 0.8101, 0.1026], ["Sc", 0.6912, 0.1887, 0.6593], ["O", 0.1821, 0.4007, 0.9176], ["O", 0.93, 0.8518, 0.4153], ["O", 0.8174, 0.7996, 0.6677], ["O", 0.9012, 0.3257, 0.076], ["Sc", 0.4139, 0.873, 0.567], ["Sc", 0.9823, 0.1793, 0.6489], ["O", 0.1817, 0.2132, 0.6901], ["O", 0.3412, 0.4502, 0.6842], ["O", 0.559, 0.7984, 0.6673], ["Sc", 0.2023, 0.3712, 0.5958], ["Sc", 0.3702, 0.6273, 0.4253], ["Sc", 0.3719, 0.6914, 0.0936], ["O", 0.8375, 0.2948, 0.6837], ["O", 0.8097, 0.1075, 0.9018], ["O", 0.5189, 0.545, 0.823], ["Sc", 0.3464, 0.4767, 0.8677], ["Sc", 0.1918, 0.8432, 0.8667], ["O", 0.4152, 0.0561, 0.6137], ["O", 0.938, 0.5896, 0.522], ["O", 0.2145, 0.7748, 0.0337], ["O", 0.3225, 0.063, 0.2126], ["O", 0.5386, 0.264, 0.0811], ["Sc", 0.9083, 0.4615, 0.6538], ["O", 0.4836, 0.0334, 0.9797], ["Sc", 0.7608, 0.9532, 0.7835], ["Al", 0.8222, 0.7406, 0.0095], ["O", 0.9463, 0.9303, 0.8282], ["Sc", 0.6415, 0.1518, 0.9723], ["O", 0.193, 0.2135, 0.0703], ["Sc", 0.0881, 0.7252, 0.1652], ["O", 0.9406, 0.6954, 0.8847], ["O", 0.2707, 0.6422, 0.828], ["O", 0.9655, 0.0669, 0.0878], ["Sc", 0.1922, 0.6315, 0.6503], ["O", 0.2983, 0.2418, 0.4658], ["O", 0.2875, 0.687, 0.2651], ["Sc", 0.584, 0.8813, 0.0377], ["O", 0.5525, 0.3038, 0.6107], ["O", 0.8352, 0.4335, 0.3109], ["O", 0.1474, 0.0146, 0.9341], ["O", 0.3376, 0.331, 0.2061], ["Sc", 0.6902, 0.6954, 0.5939], ["O", 0.0944, 0.1146, 0.2821], ["O", 0.4768, 0.751, 0.9599], ["Al", 0.8973, 0.6974, 0.4087], ["O", 0.2589, 0.9419, 0.4547], ["O", 0.7182, 0.5379, 0.6825], ["Sc", 0.4325, 0.0573, 0.8006], ["O", 0.144, 0.8859, 0.2414], ["O", 0.6857, 0.3342, 0.892], ["O", 0.8688, 0.0821, 0.3177], ["Sc", 0.4438, 0.7263, 0.7932], ["O", 0.7223, 0.8306, 0.9122], ["O", 0.0886, 0.3583, 0.2589], ["Sc", 0.664, 0.4932, 0.3699], ["O", 0.0633, 0.0659, 0.537]]}, "run_times": ["r²SCAN and HSE06 on the channel's crystal in our DFT code (4 atoms): 11 s on 16 vCPUs (Intel Xeon).", "melt and quench of the insulator on the channel with PET-MAD, 10 runs (292 atoms): 810 to 1,954 s each on 16 vCPUs (AMD EPYC, Intel Xeon).", "r²SCAN relaxation of the stack in our DFT code, 10 runs (382 atoms): 311 to 629 s each on 16 vCPUs (AMD EPYC, Intel Xeon).", "melt, quench and vibrations of the glass with PET-MAD, on its energy's gradient, 6 runs (105 atoms): 2,249 to 2,988 s each on 4 vCPUs (Intel Xeon).", "r²SCAN relaxation of the glass in our DFT code, 6 runs (105 atoms): 82 to 464 s each on 16 vCPUs (AMD EPYC, Intel Xeon).", "levels of the glass in our DFT code, once with HSE06 and twice with dielectric-dependent PBE0, 6 runs (105 atoms): 220 to 344 s each on 16 vCPUs (AMD EPYC)."]}